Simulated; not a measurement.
{"formula": "FeSe", "space_group": "P4/nmm", "property": "vacancy", "of": {"defect": "Fe vacancy", "charge": 0}, "method": {"name": "r²SCAN+rVV10 supercell, relaxed in a fixed cell", "program": "dft", "known_error": "In 25 pure metals the vacancy's energy was 0.3 eV from the measured one on average and up to 1.1 eV off, and five vacancies other than O's in compounds with a gap were 0.2 to 1.1 eV too low; no alloy or metallic compound was checked, and of magnetic compounds only two oxides, whose O vacancies were 0.3 and 0.9 eV too high."}, "notes": ["It is in an antiferromagnetic supercell of 64 atoms that repeats every 11.3 Å.", "In the compound the chemical potential of Fe is at most its element's, and wherever it is lower, the vacancy costs less by as much.", "This functional tends to spread holes that may really be localised, with a distortion and a deep level, and no starting structure was made to localise a single one.", "Only the neutral defect was calculated, though in a crystal with a gap a charged one may cost less.", "The remaining notes are on the crystal's structure and ground state.", "In square sheets of Fe in tetrahedra, r²SCAN gives moments that are too large, and often a gap. Real crystals with such sheets are mostly metals, with smaller moments or, as in FeSe and LiFeAs, no magnetic order.", "r²SCAN+rVV10 can choose the wrong magnetic order, or give one to a crystal that really has none."], "caution": "The crystal's structure or ground state is in some doubt; see the notes after the results.", "structure": {"origin_choice": 2, "cell": {"a": 3.91, "c": 5.496}, "sites": [["Fe", "2a", 0.75, 0.25, 0], ["Se", "2c", 0.25, 0.25, 0.2609]], "relaxed_in": "r²SCAN+rVV10", "starting_structure": "a measured one from the Crystallography Open Database"}, "values": {"formation_energy_with_its_atom_put_in_its_element_eV": 0.43, "the_same_with_no_atom_moved_eV": 0.61, "element_as": "ferromagnetic bcc Fe (space group Im-3m)", "change_of_net_moment_muB": null}, "ground_state": {"method": "r²SCAN+rVV10", "program": "dft", "energy_above_hull_meV_per_atom": 0, "magnetic_order": "antiferromagnetic"}, "notes_on_the_results": {"notes": ["Relaxing moves the nearest atoms: 4 Se by 0.02 Å outwards; 4 Fe by 0.09 Å inwards.", "It has a net moment of 3.71 μB. This cell's electrons don't divide between the spins in whole numbers, as a lone defect's would, so its moment is unsure. The crystal's gap in r²SCAN+rVV10 is 0.62 eV, and the vacancy leaves 1.0 holes in the valence band or near it. Electrons or holes crowd the band of so small a cell, and an estimate of that, 0.03 eV, has been taken off the energy.", "A learned potential (PET-OMat) gave DFT its first guess, and found no other low minimum by pushing the atoms around this vacancy. Four further starting structures for DFT had a new bond between two of the vacancy's anions, or one anion moved into the empty site. Those gave no clearly lower form.", "The remaining notes are on the crystal's structure and ground state.", "Its volume ends 7% larger than in the measured structure from which it began, which is beyond the usual error.", "Only estimates put some other structures of this formula higher, so one may still be lower. They rest partly on a stored DFT result in the DFT code's r²SCAN, shifted by a fit to the scale of the DFT code's r²SCAN+rVV10, and partly on structures that a learned potential relaxed, and DFT didn't.", "In its magnetic order, a distortion strains the crystal by up to 2.6%, which is averaged out in the structure that is given."]}, "run_times": {"this_property": ["The learned potential PET-OMat, relaxations of a supercell with a vacancy (63 atoms, 1 defect position): 31 s on 16 vCPUs (Intel Xeon).", "r²SCAN+rVV10 relaxation in a fixed cell, 6 runs (2×2×2 k-mesh, spin-polarised): from 39 s (63 atoms, 5 steps) to 5.9 min (63 atoms, 14 steps) on 16 vCPUs, summing to 15 min.", "r²SCAN+rVV10 single point, 8 runs (spin-polarised): from 5 s (8 atoms, 256 k-points) to 82 s (63 atoms, 32 k-points) on 16 vCPUs (AMD EPYC), summing to 5.3 min.", "r²SCAN+rVV10 single point (8 atoms, 64 k-points, spin-polarised): 54 s on 4 vCPUs (Intel Xeon).", "Together these used 5.7 vCPU-hours.", "Its runs, timed or not, include those on the perfect crystal, but not any shared ones behind its element's energy."]}}